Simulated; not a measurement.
{"formula": "MgCu2Au2", "space_group": "C2/m", "property": "relaxed structure and formation energy", "method": {"name": "r²SCAN", "program": "our DFT code", "known_error": "On alloys and other crystals with few anions or none in our tests, it missed measured formation enthalpies by 0.05 eV per atom and volumes by 1.5% on average. Its competing phases and elements may have used any of our builds. Put on one zero, their energies agreed within 0.13 meV per atom in nine of ten, but about one magnetic run in fifty ended in another state."}, "notes": ["A learned potential took the relaxation's first steps, and DFT finished it. No distortion of lower symmetry was looked for, except any that an order of spins or orbitals brings, so the crystal may be unstable against one.", "The values with spin–orbit coupling rest on a further run, with no atom moved. All the others leave it out. In our tests on six compounds, our DFT code and VASP differed by 0.01 eV per atom on average in the coupling's effect on the formation energy.", "The hull is built from a list of measured and predicted phases of these elements, in the same method. Most of those were relaxed by a learned potential and then loosely by DFT, which in a few left the potential's cell as it was.", "In our tests the cohesive energies of 22 transition metals missed by 0.4 eV per atom on average, and a compound carries its elements' errors in proportion.", "The states at the Fermi level are averaged over about 0.1 eV.", "The formation energy is relative to hcp Mg, fcc Cu and fcc Au.", "Our list of phases has no other structure of this formula, so none was compared."], "structure": {"cell": {"a": 8.643, "b": 3.965, "c": 6.119, "beta": 134.12}, "sites": [["Mg", "2a", 0, 0, 0], ["Cu", "4i", 0.4042, 0, 0.5943], ["Au", "4i", 0.2092, 0, 0.7926]], "relaxed_in": "r²SCAN", "before_relaxation": {"source": "a calculated one from the Alexandria database", "space_group": "C2/m", "cell": {"a": 8.717, "b": 4.029, "c": 6.202, "beta": 134.2}, "sites": [["Mg", "2a", 0, 0, 0], ["Cu", "4i", 0.404, 0, 0.5939], ["Au", "4i", 0.2098, 0, 0.7939]]}}, "values": {"formation_energy_eV_per_atom": -0.227, "energy_above_hull_meV_per_atom": 59, "cohesive_energy_eV_per_atom": 3.5, "band_gap_eV": 0.0, "states_at_fermi_level_per_eV_per_atom": 0.27, "unenhanced_sommerfeld_coefficient_mJ_per_K2_per_mol_of_atoms": 0.65, "density_g_per_cm3": 12.03, "volume_Å3_per_atom": 15.05, "magnetic_order": "none", "formation_energy_with_spin_orbit_eV_per_atom": -0.239, "band_gap_with_spin_orbit_eV": 0.0, "states_at_fermi_level_with_spin_orbit_per_eV_per_atom": 0.28, "dimensions_of_bonding": 3, "is_polar": false, "nearest_neighbours_Å": {"Cu–Cu": 2.59, "Cu–Au": 2.68, "Mg–Au": 2.72}, "neighbours": {"Mg": "6 Au (4 at 2.72 and 2 at 2.84 Å) and 6 Cu (2 at 2.78 and 4 at 2.81 Å) [cuboctahedron]", "Cu": "3 Cu (1 at 2.59 and 2 at 2.84 Å), 6 Au at 2.68 to 2.81 Å and 3 Mg (1 at 2.78 and 2 at 2.81 Å) [cuboctahedron]", "Au": "6 Cu at 2.68 to 2.81 Å, 3 Mg (2 at 2.72 and 1 at 2.84 Å) and 3 Au (1 at 2.81 and 2 at 2.89 Å) [cuboctahedron]"}, "shortest_distances_of_other_pairs_Å": {"Mg–Mg": 3.97}, "lowest_mixture_of_other_formulas": [{"formula": "Cu", "share_of_atoms": 0.4}, {"formula": "Mg2Au3", "space_group": "I4/mmm", "share_of_atoms": 0.333, "formation_energy_eV_per_atom": -0.533, "structure_is_from": "Alexandria"}, {"formula": "MgAu3", "space_group": "Cmcm", "share_of_atoms": 0.267, "formation_energy_eV_per_atom": -0.408, "structure_is_from": "the Materials Project"}], "energy_above_that_mixture_meV_per_atom": 59}, "repeats": [{"of": "relaxation and ground state", "report": ["VASP relaxed MgCu₂Au₂ again in r²SCAN, from our DFT code's structure but with its own starting spins, with VASP's own PAW files and energies of the elements. Our DFT code's values are in brackets.", "It has space group C2/m, with a = 8.649 Å (8.643 Å), b = 3.959 Å (3.965 Å), c = 6.123 Å (6.119 Å), β = 134.22° (134.12°), and no atom shifted by more than 0.007 Å within the cell.", "Formation energy: −0.232 eV per atom (−0.227).", "Volume: 15.02 Å³ per atom (15.05).", "Gap: 0.00 eV (0.00)."], "run_times": {"this_calculation": ["The learned potential PET-OMat, finite-difference Hessian to precondition DFT's relaxation, 2 runs (5 atoms): 10 s each on 4 vCPUs (AMD EPYC)."]}}], "notes_on_the_results": {"notes": ["No lower state came from starting with parallel spins."]}, "run_times": {"relaxation_and_ground_state": ["The learned potential PET-MAD, first guess at the structure, which DFT may not use (5 atoms): 12 s on 4 vCPUs (AMD EPYC).", "Our DFT code, r²SCAN single point, 5 runs (5 atoms): from 9 s (384 k-points, light settings) to 24 s (1,215 k-points) on 4 vCPUs (AMD EPYC), summing to 74 s.", "Our DFT code, r²SCAN relaxation, 2 runs (5 atoms, 6 steps): 11 s (500 k-points) and 18 s (1,215 k-points) on 16 vCPUs (AMD EPYC).", "Our DFT code, r²SCAN single point with band energies (5 atoms, 640 k-points, bands at 807 k-points): 6 s on 16 vCPUs (AMD EPYC).", "Our DFT code, r²SCAN single point with density of states (5 atoms, 300 k-points, 2,400-point k-mesh for the density of states): 12 s on 16 vCPUs (AMD EPYC).", "Our DFT code, r²SCAN+SOC single point with density of states (5 atoms, 300 k-points, 2,400-point k-mesh for the density of states): 28 s on 16 vCPUs (AMD EPYC).", "Together these used 26 vCPU-minutes."]}}